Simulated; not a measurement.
{"formula": "LiCa2Si3", "space_group": "Pnnm", "property": "surface energy and work function", "of": {"face": "(1 0 0)", "termination": "Si, with Ca at 0.81 Å beneath it as cut"}, "method": {"name": "r²SCAN on a slab", "program": "dft"}, "notes": ["The cut isn't flat, but goes round some atoms.", "The cut breaks 20.3 Ca–Si (3.00 to 3.37 Å), 4.1 Li–Ca (3.34 Å) and 4.1 Si–Si (2.41 Å) bonds per nm², besides 8.1 Li–Ca (3.73 Å) contacts, for the two new faces together.", "The slab is bare and stoichiometric. A learned potential (PET-OMat) chose its cut and starting positions, from which r²SCAN relaxed it."], "caution": "Some of these results are doubtful; see the notes after them.", "structure": {"cell": {"a": 10.496, "b": 11.23, "c": 4.378}, "sites": [["Li", "4g", 0.1398, 0.2186, 0], ["Ca", "4g", 0.178, 0.9265, 0], ["Ca", "4g", 0.4495, 0.1507, 0], ["Si", "4g", 0.1081, 0.4609, 0], ["Si", "4g", 0.2446, 0.6329, 0], ["Si", "4g", 0.4651, 0.5985, 0]], "relaxed_in": "r²SCAN", "starting_structure": "a measured one from the Crystallography Open Database", "slab": {"atoms": 24, "thickness_A": 10.5, "surface_cell": {"a": 4.38, "b": 11.23, "gamma": 90.0}}}, "values": {"surface_energy_J_per_m2": null, "work_function_eV": null}, "ground_state": {"method": "r²SCAN", "program": "dft", "energy_above_hull_meV_per_atom": 0, "magnetic_order": "none"}, "notes_on_the_results": {"notes": ["More than 3.5 Å below the face, neighbouring atoms move 0.5 Å against each other as the slab relaxes, so it may no longer be a piece of this crystal. So its figures are unreliable, and none is given as a value.", "The remaining notes are on the crystal's structure and ground state.", "Learned potentials relaxed some other structures of this formula and put them higher, and DFT didn't calculate them, so one may still be lower."], "on_the_method": {"known_error": "None applies, since it gives no value."}}, "run_times": {"this_property": ["The learned potential PET-OMat, first guess at the structure, which DFT may not use (24 atoms): 9 s on 4 vCPUs (AMD EPYC).", "The learned potential PET-OMat, screening and relaxations of candidate slabs, 3 runs (at most 112 atoms): from 63 s (1 face) to 9.5 min (14 faces) on 16 vCPUs (AMD EPYC), summing to 13 min.", "r²SCAN relaxation in a fixed cell, 5 runs (cell with vacuum): from 31 s (24 atoms, 36 k-points, 4 steps) to 85 s (48 atoms, 20 k-points, 7 steps) on 16 vCPUs (AMD EPYC), summing to 4.5 min.", "r²SCAN single point, 9 runs: from 25 s (24 atoms, 455 k-points) to 83 s (48 atoms, 52 k-points, cell with vacuum) on 16 vCPUs (AMD EPYC), summing to 6.3 min.", "Together these used 6.3 vCPU-hours.", "These runs were for 5 cuts of its faces together."]}}